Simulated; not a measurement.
{"formula": "InAlS3", "space_group": "Cmc2_1", "property": "refractive index and optical absorption", "method": {"name": "r²SCAN+rVV10 by independent particles, moved to HSE06's gap, without excitons, local fields, phonons or spin–orbit coupling", "program": "dft", "known_error": "In our tests on 54 crystals with direct gaps over 1.2 eV, it missed the refractive index measured below the gap by 3% on average, while Abbe numbers were about a quarter too high, and absorption near the edge was often only half the measured."}, "notes": ["Local fields would lower the index and the absorption most for light polarised perpendicular to its layers. In our tests on four layered semiconductors, that index less the one within the layers was 0.2 to 0.6 too high, so a large birefringence may be half the real one, and a small one many times too small or of the wrong sign.", "The onsets share the error of HSE06's gap. In our tests on 150 semiconductors to which it gave 1 to 4 eV, HSE06 missed the measured gap by 0.3 eV on average, and was up to about 1 eV too narrow in ionic ones.", "The remaining notes are on the crystal's structure and ground state.", "The gap in r²SCAN+rVV10 is typically 20 to 30% too narrow, by our tests."], "caution": "The crystal's structure or ground state is in some doubt; see the notes after the results.", "values": {"refractive_index_at_long_wavelengths": 2.47, "electronic_permittivity": 6.12, "refractive_index_at_589_nm": 2.6, "refractive_index_at_589_nm_by_polarisation": {"along a": 2.56, "along b": 2.47, "along c": 2.77}, "birefringence_at_long_wavelengths": 0.249, "birefringence_at_589_nm": 0.295, "abbe_number": 15, "onset_of_direct_absorption_at_1_per_μm_eV": 3.23, "onset_above_band_gap_eV": 0.22, "onset_of_direct_absorption_at_10_per_μm_eV": 3.93, "direct_absorption_at_589_nm_per_μm": 0, "efficiency_of_an_ideal_solar_cell_0.5_μm_thick_by_direct_absorption_percent": 2.6}, "structure": {"cell": {"a": 3.756, "b": 18.111, "c": 6.151}, "sites": [["In", "4a", 0, 0.1163, 0], ["Al", "4a", 0, 0.3294, 0.0484], ["S", "4a", 0, 0.1085, 0.3883], ["S", "4a", 0, 0.2328, 0.7684], ["S", "4a", 0, 0.4346, 0.2968]], "relaxed_in": "r²SCAN+rVV10", "starting_structure": "a calculated one from the Alexandria database"}, "ground_state": {"method": "r²SCAN+rVV10", "program": "dft", "energy_above_hull_meV_per_atom": 77, "magnetic_order": "none"}, "notes_on_the_results": {"notes": ["Every transition is moved up by 0.55 eV, which makes the least direct gap 3.10 eV, as in HSE06. The band gap in HSE06 is 3.01 eV, and without phonons nothing is absorbed between the two.", "The transition across r²SCAN+rVV10's least direct gap, at Γ, is allowed: its Kane energy 2|p|²/m is 1.68 eV, as a mean over polarisations (0.00 along a, 5.0 along b and 0.00 along c).", "Some polarisation reaches 1 per μm at 3.12 eV, and at 3.52 eV all of them do, a spread of 0.40 eV. By axis, it is first reached at 3.52 eV along a, 3.12 eV along b and 3.26 eV along c.", "Up to 10 eV, the mean ε₂, smoothed, has peaks of 9.0 at 5.4 eV, 10 at 6.8 eV and 11 at 7.9 eV.", "Sunlight (AM1.5G) offers 1.8 mA/cm² above the band gap of 3.01 eV, of which a film 500 nm thick on a mirror, with no reflection at its front, absorbs 1.0 by direct transitions. With only the radiative loss of a perfect absorber with that gap, a film's efficiency would be 2.6%.", "The remaining notes are on the crystal's structure and ground state.", "Another structure of this formula, one from the Materials Project in space group P6_1, lies 73 meV per atom below the crystal."]}, "run_times": {"this_property": ["HSE06 single point with band energies (10 atoms, 48 k-points, bands at 4 k-points): 20 s on 16 vCPUs (AMD EPYC).", "r²SCAN+rVV10 single point with independent-particle optics, 2 runs (10 atoms, 135 k-points): 26 s (1 k-point for the optics, 19 empty bands) and 2.5 min (41 empty bands) on 4 vCPUs (AMD EPYC).", "Together these used 17 vCPU-minutes."]}}